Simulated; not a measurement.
{"formula": "V2RhIr", "space_group": "Amm2", "property": "Mössbauer parameters", "of": {"nucleus": "193Ir"}, "method": {"name": "r²SCAN", "program": "dft", "known_error": "These runs use the DFT code's usual PAW data, as the ground state did."}, "notes": ["The hyperfine field rests on the calculated magnetic order, leaves out its orbital and dipolar parts, which can be as large, and isn't given as a value. It has hardly been tested at this nucleus, and may be several times off.", "Spin–orbit coupling is left out, which can move the gradients at and beside Ir. In our tests it moved some heavy elements' by next to nothing, and Bi's in Bi₂Se₃ by over half.", "The gradients are those of the magnetic state, whose order, uneven filling of the orbitals or slight distortion can give a site a gradient or an asymmetry that the structure's symmetry forbids."], "caution": "The crystal's structure or ground state is in some doubt; see the notes after the results.", "values": {"sites": {"Ir": {"isomer_shift_mm_per_s": 1.41, "quadrupole_splitting_mm_per_s": 1.03, "Vzz_1e21_V_per_m2": 6.68, "asymmetry": 0.12, "Vzz_axis": "along b (towards a neighbouring Rh)", "contact_hyperfine_field_T": null}}}, "structure": {"cell": {"a": 2.802, "b": 5.744, "c": 6.715}, "sites": [["V", "4d", 0, 0.2046, 0], ["Rh", "2b", 0.5, 0, 0.2846], ["Ir", "2b", 0.5, 0, 0.7178]], "relaxed_in": "r²SCAN", "starting_structure": "a calculated one from the Open Quantum Materials Database"}, "ground_state": {"method": "r²SCAN", "program": "dft", "energy_above_hull_meV_per_atom": 0, "magnetic_order": "antiferromagnetic", "kind_of_order_is_decided_in_this_method": false}, "notes_on_the_results": {"notes": ["The parameters are for atoms at rest. Velocities are for the γ ray of 73 keV. The splitting has the sign of eQVzz, for the ground level's tabulated quadrupole moment Q of +751 mb (Stone, IAEA, INDC(NDS)-0833, 2021).", "At Ir the calculation gives a contact hyperfine field of zero.", "By Löwdin's projections in the DFT code, Ir's d orbitals hold 7.94 electrons, and dxy + dx²−y² − (dxz + dyz)/2 − dz² is −0.04, with z along the axis of Vzz. These counts move charge from anions to cations, so they compare only between sites with like neighbours, and to about 0.03 electron. A positive imbalance makes Vzz more positive, but uneven p orbitals, which aren't counted, often outweigh it.", "The isomer shift is against Ir metal, from the density at the nucleus by a straight line that is fitted to the measured shifts of 7 sites. So few sites make the known error itself unsure, and five of them are complex ions, which we calculated in salts of our own choice.", "The remaining notes are on the crystal's structure and ground state.", "The magnetic order is undecided, since the lowest states are too close to rank with confidence. DFT often gives a metal weak moments that the real one lacks, so this one's may not be real."]}, "run_times": {"this_property": ["r²SCAN single point with electric field gradients (4 atoms, 19,604 k-points, spin-polarised): 2.5 min on 16 vCPUs (AMD EPYC).", "r²SCAN single point with electric field gradients on a coarser k-mesh as a check (4 atoms, 7,200 k-points, spin-polarised): 2.3 min on 16 vCPUs (Intel Xeon).", "r²SCAN single point (4 atoms, 4,056 k-points, spin-polarised): 2.6 min on 16 vCPUs (AMD EPYC).", "Together these used 2.0 vCPU-hours."]}}